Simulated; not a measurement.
{"formula": "Sc3As2Te", "space_group": "P6_3/mmc", "property": "phonon-limited electrical resistivity", "method": {"name": "Harmonic phonons and their coupling to the electrons by linear response in r²SCAN, without spin–orbit coupling, and then the Boltzmann equation, whose result our own script scales to the converged plasma energy", "program": "dft", "known_error": "In our tests it gave 0.35 to 1.6 times the measured resistivities of 37 compounds, and typically 0.85 times."}, "notes": ["The mesh of phonons stands for a supercell 12 Å wide. The electrons' smearing of 0.4 eV, with which the phonons were calculated, can hide a weak charge-density wave. For the sums over the Fermi surface, the phonons and their coupling were interpolated onto a much denser mesh.", "The resistivity that is given without an axis is the inverse of the conductivity's mean over directions, the mean free path is a mean too, and the plasma energy a root mean square.", "In our tests on 20 superconductors, λ in r²SCAN was typically 1.5 times the value inferred from experiment."], "caution": "Some of these results are doubtful; see the notes after them.", "structure": {"cell": {"a": 3.955, "c": 19.525}, "sites": [["Sc", "2a", 0, 0, 0], ["Sc", "4f", "1/3", "2/3", 0.1514], ["As", "4f", "1/3", "2/3", 0.5795], ["Te", "2b", 0, 0, 0.25]], "relaxed_in": "r²SCAN", "starting_structure": "a guess, made by putting other elements into another crystal's structure, and relaxing or resizing it with learned potentials"}, "values": {"resistivity_300K_microohm_cm": 21, "resistivity_by_axis_300K_microohm_cm": {"a": 14, "c": 420}, "resistivity_rise_300K_percent_per_K": 0.38, "resistivity_77K_microohm_cm": 2.4, "resistivity_of_8nm_wire_along_best_of_three_axes_300K_microohm_cm": 29, "current_weighted_mean_free_path_300K_nm": 14, "drude_lifetime_300K_fs": 28, "electronic_thermal_conductivity_by_wiedemann_franz_300K_W_per_m_K": 35, "plasma_energy_eV": 2.9, "plasma_energy_by_axis_eV": {"a": 3.5, "c": 0.57}, "root_mean_square_fermi_speed_1e6_m_per_s": 0.49, "states_of_both_spins_at_fermi_level_per_eV_per_atom": 0.29, "electron_phonon_coupling_lambda": 0.13, "transport_electron_phonon_coupling": 0.16, "phonon_energy_below_which_half_of_the_transport_coupling_lies_meV": 26, "phonon_energy_below_which_half_of_the_resistivity_at_77K_lies_meV": 19}, "ground_state": {"method": "r²SCAN", "program": "dft", "energy_above_hull_meV_per_atom": 0, "magnetic_order": "none"}, "notes_on_the_results": {"notes": ["In μΩ cm, the resistivity is 1207 times the transport coupling, λ_tr, over the square of the plasma energy in eV, times 0.93 for how fully 300 K excites the phonons, and times 0.98 for the rest: the current favours the states that scatter least, and the bands change within kT of the Fermi level. The rise with temperature and the value at 77 K are by Ziman's formula, which at 77 K lay 10 to 80% above the full Boltzmann equation in our tests.", "The wire is a square one along a, the best of three directions at right angles, whose walls scatter every electron diffusely. Wires in other directions may differ: in our two tests on cubic metals, they gave up to 7% more in NiAl, and about twice as much in ReO₃.", "The mean free path isn't scaled to the converged plasma energy, and its convergence with the mesh for the Fermi surface wasn't checked. With an eighth of the points on the mesh for the Fermi surface, the resistivity comes out 3% lower, and changes by up to 3% along single directions, and the wire's differs by 1%. The full mesh's density of states is within 3% of the converged one. The phonons' own mesh wasn't refined. The phonons were calculated directly at none of the wavevectors that would double the primitive cell, so an instability there could be missed."]}, "run_times": {"this_property": ["r²SCAN single point, 2 runs (12 atoms): 10 s (72 k-points) and 22 s (507 k-points) on 4 vCPUs (AMD EPYC).", "r²SCAN relaxation (12 atoms, 200 k-points, 3 steps): 9 s on 16 vCPUs (AMD EPYC).", "r²SCAN DFPT electron–phonon coupling with its ground state, Boltzmann resistivity and Eliashberg equations (12 atoms, 243 k-points, 9-point q-mesh, 4,608-point fine k- and q-mesh): 25 min on 60 vCPUs (AMD EPYC).", "Together these used 25 vCPU-hours."]}}